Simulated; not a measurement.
{"formula": "La3TiSe6", "space_group": "Cmc2_1", "property": "Bader charges", "method": {"name": "r²SCAN+rVV10, with Bader's analysis of the density", "program": "our DFT code", "known_error": "In our tests on over 100 crystals, our DFT code's and VASP's mean charges of an element differed by 0.01 e in the median, and by about 0.3 e at most, in perchlorates, where our DFT code's match a calculation with all the electrons."}, "notes": ["Sites are numbered by element in the order of the structure's list, and are given only where an element's atoms differ by 0.05 e or more.", "A Bader charge is not an oxidation state: in a salt it's usually smaller, and in an alloy it also counts how the atoms share the space.", "Our own script averages the atoms' charges, and gives any maximum of the density on a bond between two like atoms of a non-metal or metalloid to those atoms.", "The remaining notes are on the crystal's structure and ground state.", "Without a U, the gap in r²SCAN+rVV10 of a compound with moments on an open d shell can be several times too narrow.", "r²SCAN+rVV10 can choose the wrong magnetic order, or give one to a crystal that really has none."], "caution": "The crystal's structure or ground state is in some doubt; see the notes after the results.", "values": {"mean_charges_e": {"La": 1.86, "Ti": 1.57, "Se": -1.19}, "charges_of_unlike_sites_e": {"Se1": -1.21, "Se2": -1.23, "Se3": -1.2, "Se4": -1.16}, "mean_basin_volumes_Å3": {"La": 22.2, "Ti": 13.1, "Se": 35.9}}, "structure": {"cell": {"a": 11.615, "b": 14.354, "c": 7.078}, "sites": [["La", "4a", 0, 0.101, 0], ["La", "8b", 0.183, 0.4004, 0.0823], ["Ti", "4a", 0, 0.301, 0.6223], ["Se", "4a", 0, 0.2787, 0.2742], ["Se", "4a", 0, 0.4603, 0.7713], ["Se", "8b", 0.1619, 0.0271, 0.2915], ["Se", "8b", 0.1655, 0.2369, 0.7941]], "relaxed_in": "r²SCAN+rVV10", "starting_structure": "a calculated one from the Alexandria database"}, "ground_state": {"method": "r²SCAN+rVV10", "program": "our DFT code", "energy_above_hull_meV_per_atom": 106, "magnetic_order": "ferromagnetic", "kind_of_order_is_decided_in_this_method": false}, "notes_on_the_results": {"notes": ["The remaining notes are on the crystal's structure and ground state.", "The magnetic order is undecided, since an order that lay near or below parallel spins in rougher runs has no final run on this structure.", "A distortion to a lower symmetry shifts atoms by up to 0.06 Å, which is averaged out in the structure that is given."]}, "run_times": {"this_property": ["Our DFT code, r²SCAN+rVV10 single point with Bader charges (40 atoms, 32 k-points, spin-polarised): 9.1 min on 16 vCPUs (AMD EPYC)."]}}